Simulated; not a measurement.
{"formula": "SrZrPt2Zn2", "space_group": "P-3m1", "property": "electric field gradients and quadrupole couplings", "method": {"name": "r²SCAN", "program": "dft", "known_error": "These runs use's own PAW data, which differ from the ground state's."}, "notes": ["The gradients are for atoms at rest. Vzz is the tensor's principal value of largest size. A coupling is the size of eQVzz/h, for the isotope's tabulated quadrupole moment Q (Stone, IAEA, INDC(NDS)-0833, 2021).", "Spin–orbit coupling is left out, which can move the gradients at and beside Pt. In our tests it moved some heavy elements' by next to nothing, and Bi's in Bi₂Se₃ by over half.", "We haven't compared a gradient at Pt with measurement, so the known error doesn't cover it."], "caution": "Some of these results are doubtful; see the notes after them.", "values": {"sites": {"Sr": {"Vzz_1e21_V_per_m2": -6.7, "asymmetry": 0.0, "isotope": "87Sr", "quadrupole_coupling_size_MHz": 49.4, "highest_NQR_line_MHz": 8.24}, "Zr": {"Vzz_1e21_V_per_m2": 0.59, "asymmetry": 0.0, "isotope": "91Zr", "quadrupole_coupling_size_MHz": 2.52, "highest_NQR_line_MHz": 0.757}, "Pt": {"Vzz_1e21_V_per_m2": 19.8, "asymmetry": 0.0, "Vzz_axis": "along c"}, "Zn": {"Vzz_1e21_V_per_m2": 8.24, "asymmetry": 0.0, "isotope": "67Zn", "quadrupole_coupling_size_MHz": 24.3, "highest_NQR_line_MHz": 7.29}}}, "structure": {"cell": {"a": 4.387, "c": 7.458}, "sites": [["Sr", "1a", 0, 0, 0], ["Zr", "1b", 0, 0, 0.5], ["Pt", "2d", "1/3", "2/3", 0.3153], ["Zn", "2d", "1/3", "2/3", 0.6994]], "relaxed_in": "r²SCAN", "starting_structure": "a calculated one from the Alexandria database"}, "ground_state": {"method": "r²SCAN", "program": "dft", "energy_above_hull_meV_per_atom": 47, "magnetic_order": "none"}, "notes_on_the_results": {"notes": ["By Löwdin's projections in the DFT code, Pt's d orbitals hold 9.17 electrons, and dxy + dx²−y² − (dxz + dyz)/2 − dz² is −0.07, with z along the axis of Vzz. These counts move charge from anions to cations, so they compare only between sites with like neighbours, and to about 0.03 electron. A positive imbalance makes Vzz more positive, but uneven p orbitals, which aren't counted, often outweigh it.", "The gradient at Pt is what is left of large parts that cancel.", "At Sr, Zr and Zn, a coarser mesh of k-points may change the gradient by up to a quarter, or by 0.04 × 10²¹ V/m² where it is small."]}, "run_times": {"this_property": ["r²SCAN single point with electric field gradients (6 atoms, 3,600 k-points): 52 s on 4 vCPUs (Intel Xeon).", "r²SCAN single point with electric field gradients on a coarser k-mesh as a check (6 atoms, 1,944 k-points): 44 s on 4 vCPUs (Intel Xeon).", "r²SCAN single point (6 atoms, 847 k-points): 21 s on 4 vCPUs (AMD EPYC).", "Together these used 7.8 vCPU-minutes."]}}